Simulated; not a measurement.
{"property": "adsorption energy", "adsorbate": "SiF4", "adsorbate_name": "silicon tetrafluoride", "adsorbate_formula": "F4Si", "surface": "bare α-Al₂O₃(0001)", "series": ["Adsorption of the compounds SiX4 on bare α-Al₂O₃(0001), changing the ligands", "Adsorption of the compounds MF4 on bare α-Al₂O₃(0001), changing the central atom M", "Adsorption of SiF4 on bare oxides, changing the oxide", "Adsorption of SiF4 on α-Al₂O₃(0001), changing how the surface is ended"], "definition": "The energy of the slab with one adsorbate, less those of the relaxed clean slab and the free adsorbate, so that a negative one means binding. It has no zero-point, thermal or spin–orbit term.", "method": "Plane-wave PAW DFT, with a dipole correction and Gaussian smearing of 0.01 eV, extrapolated to none. r²SCAN+rVV10 relaxed the slabs at a cutoff of 570 eV with the Γ point. rev-vdW-DF2, RPBE-D3, HSE06-D3 and ωB97M-V are self-consistent single points on those structures, at 510 eV (570 for ωB97M-V). D3 is the dftd3 library's, with zero damping for RPBE and Becke–Johnson damping for HSE06. The free adsorbate is in a box, at Γ. The DFT code's cutoffs are the middle of a smooth edge, and its single points have its search for lower electronic states. The slab's runs have no spin, and that with the adsorbate was tested for a magnetic state.", "slab": "The slab was cut from the bulk crystal, with 4 Al–O₃–Al layers, of which the lowest is held. Its back is bare and relaxed. Its cell has 56 Al and 84 O, and one adsorbate on one side, which is 0.73 per nm².", "search": "The learned potential PET-MAD with D3 and another learned potential proposed poses from 208 starts and 48 further moves. DFT took a few steps in 5 trials, and went on to relax 1. The search was for the whole molecule, and didn't look for its reactions, whose products may lie much lower. Starts were put in contact, so a barrier may lie between the gas and a structure here.", "known_errors": "Against 25 measured energies of small molecules on bare MgO, TiO₂ and ZnO, r²SCAN+rVV10 passed our check. It missed them by 0.12 eV on average (20% of their mean), always binding too strongly, and changes between like cases by 0.08 eV (23%). The other methods' errors in the energies were 9% in rev-vdW-DF2, 17% in RPBE-D3, 24% in HSE06-D3 and 19% in ωB97M-V. None of those adsorbates had F or Si, so this case counts as unchecked. In 76 adsorptions of molecules on silicon and, less often, its oxide and nitride, mostly weak ones, the mean differences from our values corrected to CCSD(T) were 8% (0.05 eV) for r²SCAN+rVV10, 10% for rev-vdW-DF2, 12% for ωB97M-V, 15% for RPBE-D3 and 17% for HSE06-D3. In 70 random cases, two searches that were at least as thorough as this one differed by over 0.05 eV in five (by up to 1.2 eV, or about 50%), and in a sixth only one of them found a minimum with the molecule whole. So a lower structure is missed in a few per cent or more. In 25 cases, 1.3 to 2 times the area moved the energy by 0.02 eV on average (1%), and 0.19 at most. In 27 cases on nine crystalline faces, a slab half as thick again moved it by 0.01 eV on average (1%) and 0.08 at most, but on rutile TiO₂(110) the thickness moved it by up to 0.3 eV (12%).", "doubts": ["Some of these results are doubtful; see the notes after them."], "adsorption_energy_eV": {"r²SCAN+rVV10": -2.3, "rev-vdW-DF2": -2.01, "RPBE-D3": -1.83, "HSE06-D3": -2.2, "ωB97M-V": -2.25}, "agreement": "The 5 functionals agree on the sign. They span 0.47 eV, or 20% of r²SCAN+rVV10's value.", "in_r²SCAN+rVV10": {"geometry": {"about": "A bond here is a distance within 0.4 Å of the sum of two covalent radii, or 0.3 Å with H.", "binding": "Its Si is bonded to 1 O of the surface; 2 of its F are each bonded to 1 Al of the surface. Within the slab 1 Al–O bond opened.", "bonds_to_the_surface": {"adsorbate Si (which had bonds to 4 F) to surface O (which had bonds to 3 Al)": {"ang": [1.66], "bond_index_ICOBI": [0.71]}, "adsorbate F (which had bonds to 1 Si) to surface Al (which had bonds to 3 O)": {"ang": [1.76, 1.84], "bond_index_ICOBI": [0.42, 0.35]}}, "height_of_its_lowest_F_over_the_outermost_Al_and_O_ang": 1.94, "its_most_changed_bonds_free_and_adsorbed_ang": {"Si–F": [[1.559, 1.889], [1.559, 1.742], [1.559, 1.574], [1.559, 1.573]]}, "largest_move_in_the_slab_but_for_H_ang": {"O": 0.49}, "shortest_distance_to_its_periodic_images_ang": 9.21}, "parts_of_the_energy_eV": {"straining_the_slab": 1.95, "straining_the_adsorbate": 4.45, "joining_the_two_in_those_shapes": -8.7}, "rVV10's_term_within_the_whole_eV": -0.27, "bader_charges_e": {"net_on_the_adsorbate's_atoms": -0.1, "at_its_closest_bonds_before_and_after": {"adsorbate Si (which had bonds to 4 F)": [3.4, 3.38], "surface O (which had bonds to 3 Al)": [-1.71, -1.71], "adsorbate F (which had bonds to 1 Si)": [-0.85, -0.89], "surface Al (which had bonds to 3 O)": [2.55, 2.59]}}, "dipole_of_the_free_adsorbate_debye": 0.0, "shift_of_the_vacuum_level_on_adsorption_eV": 0.39, "vibrations": {"about": "Harmonic and unscaled. The slab is fixed but for atoms bonded to the adsorbate (unless 6.5 or more times as heavy as their partner), so some modes are partly the slab's. The zero-point change is with all of it fixed. The adsorbed list has only modes with over 12% of their kinetic energy on the adsorbate, so it may lack the Si–O stretching against the surface, in which mostly the slab's lighter atom moves. Modes against the surface are rough, and those under 100 cm⁻¹ aren't listed.", "free_per_cm": [1028, 1026, 1025, 790, 381, 380, 380, 260, 259], "adsorbed_per_cm": [1007, 933, 763, 713, 668, 620, 558, 541, 493, 448, 396, 383, 351, 321, 298, 275, 207, 160, 146, 129, 117], "change_of_zero_point_energy_on_adsorption_eV": 0.04}, "structure": {"about": "In Å, from the slab's nearest atom, with z along the outward normal.", "cell_ang": [[12.576, 0.0, 0.0], [-6.288, 10.891, 0.0], [0.0, 0.0, 24.0]], "adsorbate": ["Si 0.34 -0.26 1.61", "F 1.99 -0.81 1.55", "F -0.10 -1.60 2.31", "F 0.76 0.97 2.49", "F -1.45 0.32 1.83"], "nearest_atoms_of_the_slab": ["O 0.00 0.00 0.00", "Al -1.77 0.54 0.12", "Al 2.82 -1.08 -0.07", "O 1.55 -2.12 -0.59", "O 2.59 0.55 -0.54", "O -2.89 -0.57 -0.50", "O -1.91 2.12 -0.46", "O -0.96 -2.50 -0.50", "O 4.38 -1.66 -0.45", "Al 1.09 1.01 -1.35", "O 0.68 2.52 -0.46", "Al 0.19 -1.72 -1.79", "Al -0.73 -4.17 -0.30"]}}, "orbital_levels_from_the_vacuum_eV": {"about": "A thin slab's edges differ from a thick crystal's, and may be those of either face. An empty level within 1.2 eV of the vacuum is left out.", "r²SCAN+rVV10": {"clean_slab_over_the_whole_zone": {"highest_filled": -6.63, "lowest_empty": -1.29}, "free_adsorbate": {"highest_filled": -11.15}, "with_the_adsorbate_on_the_mesh": {"highest_filled": -6.99, "lowest_empty": -1.64, "shares_of_those_on_the_adsorbate": [0.0, 0.05]}}, "HSE06": {"clean_slab_over_the_whole_zone": {"highest_filled": -7.37}, "free_adsorbate": {"highest_filled": -12.4}, "with_the_adsorbate_on_the_mesh": {"highest_filled": -7.77, "lowest_empty": -1.56, "shares_of_those_on_the_adsorbate": [0.0, 0.04]}}}, "notes_on_the_results": {"doubts": ["It counts as whole, but has 1 Si–F bond stretched by over 18%, and so has gone part of the way to a reaction."]}, "runs_below": "They are those on the slab with its adsorbate, and any that ran out of memory. The references' had like inputs, and are left out with their warnings. The first steps were stopped after six on purpose, which the DFT code can call a failure.", "run_times": ["relaxations with a learned potential, and not DFT (145 atoms): 24 s on one shared H100.", "search for poses with the learned potential PET-MAD-S 1.6.0 and D3 (145 atoms): 817 s on 16 vCPUs (Intel Xeon).", "r²SCAN+rVV10 first steps from several poses in the DFT code, 2 runs (145 atoms): 103 to 532 s each on 8 vCPUs (AMD EPYC, Intel Xeon).", "r²SCAN+rVV10 forces at displaced structures, for vibrations, in the DFT code (145 atoms): 1,490 s on 8 vCPUs (AMD EPYC).", "r²SCAN+rVV10 single point (145 atoms): 219 s on 8 vCPUs (AMD EPYC).", "rev-vdW-DF2 and RPBE single points (145 atoms): 48 s on 8 vCPUs (AMD EPYC).", "HSE06 single point (145 atoms): 18 s on one H200.", "ωB97M-V single point (145 atoms): 18 s on one H200."]}